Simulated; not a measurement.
{"formula": "Li6Au5Zn", "space_group": "C2/m", "property": "optical response and colour of a metal", "method": {"name": "r²SCAN", "program": "dft", "known_error": "In our tests on 21 metals, its reflectance near 633 nm missed the measured one by 4 percentage points in the median, but by 19 to 28 in copper, TiN and AuAl₂, and in an earlier test by 38 in VN."}, "notes": ["The spectrum is that of independent particles, without local fields or spin–orbit coupling. The free electrons' damping isn't calculated, but taken as 0.1 eV. The transitions between bands are smeared by 0.1 eV, and their lifetimes, which would smooth peaks and dips, are left out.", "A reflectance is a flat surface's at normal incidence, and the colour is that of its mirror reflection in daylight. They and ε are means over polarisations. The film is free-standing and has that mean ε, and the sunlight is AM1.5G. The sphere is far smaller than the wavelength, and a value for a range is a mean over photon energy.", "r²SCAN puts the filled d bands of Au too high, so any transitions from them begin too low, in a true metal by some tenths of an eV.", "The lowest plasmon is taken as the first energy at which ε₁ rises through zero with an ε₂ under 2, or under 5 if that zero is sharp. The strongest peak of energy loss can lie far higher."], "structure": {"cell": {"a": 13.714, "b": 5.662, "c": 4.627, "beta": 97.37}, "sites": [["Li", "4g", 0, 0.243, 0], ["Li", "8j", 0.1701, 0.2467, 0.6748], ["Au", "2c", 0, 0, 0.5], ["Au", "4i", 0.1662, 0, 0.1694], ["Au", "4i", 0.3405, 0, 0.8301], ["Zn", "2d", 0, 0.5, 0.5]], "relaxed_in": "r²SCAN", "starting_structure": "a calculated one from the Alexandria database"}, "values": {"unscreened_plasma_energy_of_free_electrons_eV": 6.84, "least_unscreened_plasma_energy_over_polarisations_eV": 6.08, "polarisation_of_plasmon_and_onset": "in the direction in which the crystal conducts best", "lowest_plasmon_eV": 7.67, "interband_onset_eV": null, "reflectance_percent": {"450 nm": 71, "550 nm": 76, "633 nm": 80, "650 nm": 80}, "permittivity_at_633_nm": {"ε1": -19, "ε2": 9.0}, "interband_ε2": {"0.5 eV": 101, "0.75 eV": 40, "1 eV": 32, "1.25 eV": 22, "1.5 eV": 15, "2 eV": 8.2, "3 eV": 5.1, "5 eV": 2.9}, "plasmonic_quality_−ε1/ε2_at_633_nm": 2.1, "colour_CIELAB": {"L*": 90, "a*": 1, "b*": 4, "C*": 4}, "sunlight_absorbed_by_an_opaque_piece_percent": 18, "daylight_through_a_10_nm_film_percent": 36, "width_of_hyperbolic_range_eV": 0.0, "absorption_of_a_small_sphere_in_water_um2_per_um3": {"400 to 700 nm": 18, "700 to 1350 nm": 2.4}, "mean_interband_ε2_from_800_to_2500_nm": 35}, "ground_state": {"method": "r²SCAN", "program": "dft", "energy_above_hull_meV_per_atom": 22, "magnetic_order": "none"}, "notes_on_the_results": {"notes": ["The free electrons' plasma energy is 6.84 eV (7.3 at 40° from c, 7.1 along b and 6.1 at 48° from a). The plasmon is given for light polarised in the direction in which the crystal conducts best. With the transitions between bands, the lowest plasmon lies at 7.67 eV, where that polarisation's ε₁ rises through zero and ε₂, with the free electrons' part, is 1.7.", "For light polarised in the direction in which the crystal conducts best, the ε₂ of the transitions between bands is already over 1 at 0.3 eV, the lowest energy that is looked at, so no onset is given. A clear window, in which it stays under 1 just above the plasmon, is looked for only where the plasmon lies under 5 eV.", "At 633 nm, by axis, ε is −26 + 12i at 32° from a, −23 + 7.9i along b and −7.7 + 7.7i at 40° from c. Depending on the polarisation, the reflectance runs from 65 to 88%, a contrast of 23 points.", "Between 0.5 and 5 eV, a small sphere of it in water absorbs with its most prominent peak at 4.92 eV, where its cross-section for each volume is 138 μm² per μm³ and ε is −2.4 + 2.8i for the polarisation that absorbs most. The sphere's plasmon needs ε₁ near −3.5 and a small ε₂.", "From 7.14 eV to 8 eV, the highest that is looked at, ε₁ is negative for one polarisation and positive for another. But to count as hyperbolic it has to be larger in size than ε₂ in both, and no such range is 0.05 eV wide. Within that stretch it comes nearest at 7.43 eV, where ε is −0.24 + 1.7i along b and 0.30 + 2.1i at 41° from c."]}, "run_times": {"this_property": ["r²SCAN single point with independent-particle optics (12 atoms, 384 k-points, 192-point k-mesh for the optics, 120 bands, k·p interpolation between the k-points): 52 s on 16 vCPUs (Intel Xeon)."]}}